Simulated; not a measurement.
{"formula": "LaAgAl3", "space_group": "Cmcm", "property": "Bader charges", "method": {"name": "r²SCAN, with Bader's analysis of the density", "program": "our DFT code", "known_error": "In our tests on over 100 crystals, our DFT code's and VASP's mean charges of an element differed by 0.01 e in the median, and by about 0.3 e at most, in perchlorates, where our DFT code's match a calculation with all the electrons."}, "notes": ["Sites are numbered by element in the order of the structure's list, and are given only where an element's atoms differ by 0.05 e or more.", "A Bader charge is not an oxidation state: in a salt it's usually smaller, and in an alloy it also counts how the atoms share the space.", "Our own script averages the atoms' charges, and gives any maximum of the density on a bond between two like atoms of a non-metal or metalloid to those atoms.", "Electrons between the atoms, as in an electride, count as an atom's unless the density has a maximum there."], "values": {"mean_charges_e": {"La": 1.4, "Ag": -1.97, "Al": 0.19}, "charges_of_unlike_sites_e": {"Al1": -0.2, "Al2": 0.39}, "mean_basin_volumes_Å3": {"La": 23.6, "Ag": 29.2, "Al": 17.5}}, "structure": {"cell": {"a": 6.308, "b": 10.858, "c": 6.138}, "sites": [["La", "4c", 0, 0.244, 0.25], ["Ag", "4c", 0, 0.8862, 0.25], ["Al", "4c", 0, 0.6518, 0.25], ["Al", "8e", 0.2732, 0, 0]], "relaxed_in": "r²SCAN", "starting_structure": "a calculated one from the Alexandria database"}, "ground_state": {"method": "r²SCAN", "program": "our DFT code", "energy_above_hull_meV_per_atom": 0, "magnetic_order": "none"}, "run_times": {"this_property": ["Our DFT code, r²SCAN single point with Bader charges (10 atoms, 448 k-points): 30 s on 4 vCPUs (Intel Xeon)."]}}